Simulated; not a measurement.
{"formula": "Ba2Ti6O13", "space_group": "C2/m", "property": "infrared spectrum", "method": {"name": "r²SCAN+U (U = 1.4 eV on Ti), from the harmonic vibrations at Γ and the Born charges, with those charges from Berry phases, and with the electronic permittivity in HSE06", "program": "dft", "known_error": "In our tests of r²SCAN on 200 measured infrared and Raman lines of 41 crystals, half of the frequencies were within 1.6% and nine in ten within 7%, soft ones worst, but no intensity was compared with a measurement; none of those tests was on a magnet."}, "notes": ["By symmetry, the optical modes are 20Ag + 10Bg, seen in Raman spectra alone; and 10Au + 20Bu, seen in infrared spectra alone.", "The magnetic order has less symmetry than the atoms, and the modes are averaged over its domains, so any splitting that it causes is left out.", "The lines are at their harmonic, transverse frequencies. Stability away from Γ wasn't calculated. Intensities are areas, averaged over directions and for a mole of the formula as it's written. A relative one has the largest as 100, and is null where symmetry forbids the line. Brackets give the direction of the field that is absorbed. Only the main shares of the kinetic energy are given. A line with no motion named may still stretch bonds.", "The remaining notes are on the crystal's structure and ground state.", "A non-collinear magnetic order, of which none was calculated, may be lower.", "r²SCAN+U can choose the wrong magnetic order, or give one to a crystal that really has none.", "A U can give moments to a compound with one d electron that really has none, as it does the metal SrVO₃, and VO₂, whose ions really pair."], "caution": "Some of these results are doubtful; see the notes after them.", "structure": {"cell": {"a": 15.177, "b": 3.954, "c": 9.086, "beta": 98.39}, "sites": [["Ba", "4i", 0.4491, 0, 0.2246], ["Ti", "4i", 0.1206, 0, 0.0991], ["Ti", "4i", 0.1688, 0, 0.4435], ["Ti", "4i", 0.2472, 0, 0.7787], ["O", "2a", 0, 0, 0], ["O", "4i", 0.0709, 0, 0.3011], ["O", "4i", 0.13, 0, 0.6202], ["O", "4i", 0.1697, 0, 0.9201], ["O", "4i", 0.2357, 0, 0.2461], ["O", "4i", 0.2996, 0, 0.57], ["O", "4i", 0.3754, 0, 0.8896]], "relaxed_in": "r²SCAN+U (U = 1.4 eV on Ti)", "starting_structure": "a calculated one from the Materials Project"}, "values": {"infrared_active_lines": 30, "strongest_line_cm-1": 562, "its_intensity_km_per_mol": 3402, "total_intensity_km_per_mol": 33730, "highest_polar_longitudinal_frequency_cm-1": 899, "lines": [{"frequency_cm-1": 78, "symmetry": "Ag", "relative_intensity": null, "raman_active": true, "kinetic_energy": "Ba 95%"}, {"frequency_cm-1": 84, "symmetry": "Ag", "relative_intensity": null, "raman_active": true, "kinetic_energy": "Ba 95%"}, {"frequency_cm-1": 85, "symmetry": "Bg", "relative_intensity": null, "raman_active": true, "kinetic_energy": "Ba 97%"}, {"frequency_cm-1": 87, "symmetry": "Bu (⊥ b)", "relative_intensity": 10, "raman_active": false, "kinetic_energy": "Ba 63%, O 20%, Ti 17%"}, {"frequency_cm-1": 107, "symmetry": "Au (∥ b)", "relative_intensity": 13, "raman_active": false, "kinetic_energy": "Ba 56%, Ti 31%"}, {"frequency_cm-1": 121, "symmetry": "Bu (⊥ b)", "relative_intensity": 16, "raman_active": false, "kinetic_energy": "Ba 60%, O 23%, Ti 17%"}, {"frequency_cm-1": 133, "symmetry": "Au (∥ b)", "relative_intensity": 5, "raman_active": false, "kinetic_energy": "Ti 76%, O 17%"}, {"frequency_cm-1": 151, "symmetry": "Bu (⊥ b)", "relative_intensity": 0, "raman_active": false, "kinetic_energy": "Ti 60%, O 37%"}, {"frequency_cm-1": 152, "symmetry": "Ag", "relative_intensity": null, "raman_active": true, "kinetic_energy": "Ti 65%, O 33%"}, {"frequency_cm-1": 153, "symmetry": "Bg", "relative_intensity": null, "raman_active": true, "kinetic_energy": "Ti 89%"}, {"frequency_cm-1": 165, "symmetry": "Bg", "relative_intensity": null, "raman_active": true, "kinetic_energy": "Ti 90%"}, {"frequency_cm-1": 183, "symmetry": "Ag", "relative_intensity": null, "raman_active": true, "kinetic_energy": "Ti 57%, O 42%"}, {"frequency_cm-1": 184, "symmetry": "Au (∥ b)", "relative_intensity": 87, "raman_active": false, "kinetic_energy": "Ti 87%"}, {"frequency_cm-1": 190, "symmetry": "Bu (⊥ b)", "relative_intensity": 55, "raman_active": false, "kinetic_energy": "O 67%, Ti 33%"}, {"frequency_cm-1": 194, "symmetry": "Bg", "relative_intensity": null, "raman_active": true, "kinetic_energy": "Ti 70%, O 29%"}, {"frequency_cm-1": 219, "symmetry": "Ag", "relative_intensity": null, "raman_active": true, "kinetic_energy": "Ti 54%, O 46%"}, {"frequency_cm-1": 234, "symmetry": "Au (∥ b)", "relative_intensity": 15, "raman_active": false, "kinetic_energy": "O 93%"}, {"frequency_cm-1": 241, "symmetry": "Bu (⊥ b)", "relative_intensity": 93, "raman_active": false, "kinetic_energy": "O 61%, Ti 38%"}, {"frequency_cm-1": 248, "symmetry": "Bg", "relative_intensity": null, "raman_active": true, "kinetic_energy": "O 95%"}, {"frequency_cm-1": 250, "symmetry": "Ag", "relative_intensity": null, "raman_active": true, "kinetic_energy": "Ti 54%, O 44%"}, {"frequency_cm-1": 264, "symmetry": "Bu (⊥ b)", "relative_intensity": 26, "raman_active": false, "kinetic_energy": "O 63%, Ti 37%"}, {"frequency_cm-1": 269, "symmetry": "Ag", "relative_intensity": null, "raman_active": true, "kinetic_energy": "O 52%, Ti 48%"}, {"frequency_cm-1": 269, "symmetry": "Bg", "relative_intensity": null, "raman_active": true, "kinetic_energy": "O 82%, Ti 18%"}, {"frequency_cm-1": 276, "symmetry": "Au (∥ b)", "relative_intensity": 0, "raman_active": false, "kinetic_energy": "O 89%"}, {"frequency_cm-1": 283, "symmetry": "Bu (⊥ b)", "relative_intensity": 25, "raman_active": false, "kinetic_energy": "O 51%, Ti 49%"}, {"frequency_cm-1": 292, "symmetry": "Ag", "relative_intensity": null, "raman_active": true, "kinetic_energy": "O 83%, Ti 16%"}, {"frequency_cm-1": 295, "symmetry": "Bu (⊥ b)", "relative_intensity": 2, "raman_active": false, "kinetic_energy": "O 65%, Ti 35%"}, {"frequency_cm-1": 296, "symmetry": "Au (∥ b)", "relative_intensity": 36, "raman_active": false, "kinetic_energy": "O 94%"}, {"frequency_cm-1": 299, "symmetry": "Au (∥ b)", "relative_intensity": 30, "raman_active": false, "kinetic_energy": "O 79%, Ti 21%"}, {"frequency_cm-1": 301, "symmetry": "Bg", "relative_intensity": null, "raman_active": true, "kinetic_energy": "O 95%"}, {"frequency_cm-1": 305, "symmetry": "Ag", "relative_intensity": null, "raman_active": true, "kinetic_energy": "O 77%, Ti 23%"}, {"frequency_cm-1": 332, "symmetry": "Bu (⊥ b)", "relative_intensity": 14, "raman_active": false, "kinetic_energy": "O 50%, Ti 49%"}, {"frequency_cm-1": 343, "symmetry": "Ag", "relative_intensity": null, "raman_active": true, "kinetic_energy": "O 52%, Ti 48%"}, {"frequency_cm-1": 359, "symmetry": "Bu (⊥ b)", "relative_intensity": 4, "raman_active": false, "kinetic_energy": "O 90%"}, {"frequency_cm-1": 376, "symmetry": "Ag", "relative_intensity": null, "raman_active": true, "kinetic_energy": "O 62%, Ti 37%"}, {"frequency_cm-1": 391, "symmetry": "Ag", "relative_intensity": null, "raman_active": true, "kinetic_energy": "O 79%, Ti 21%"}, {"frequency_cm-1": 392, "symmetry": "Au (∥ b)", "relative_intensity": 50, "raman_active": false, "kinetic_energy": "O 90%", "motion": "stretches Ti–O"}, {"frequency_cm-1": 395, "symmetry": "Bu (⊥ b)", "relative_intensity": 30, "raman_active": false, "kinetic_energy": "O 85%", "motion": "stretches Ti–O"}, {"frequency_cm-1": 408, "symmetry": "Bu (⊥ b)", "relative_intensity": 15, "raman_active": false, "kinetic_energy": "O 57%, Ti 43%"}, {"frequency_cm-1": 421, "symmetry": "Ag", "relative_intensity": null, "raman_active": true, "kinetic_energy": "O 77%, Ti 23%", "motion": "stretches Ti–O"}, {"frequency_cm-1": 435, "symmetry": "Bu (⊥ b)", "relative_intensity": 48, "raman_active": false, "kinetic_energy": "O 80%, Ti 20%", "motion": "stretches Ti–O"}, {"frequency_cm-1": 448, "symmetry": "Bu (⊥ b)", "relative_intensity": 21, "raman_active": false, "kinetic_energy": "O 91%", "motion": "stretches Ti–O"}, {"frequency_cm-1": 468, "symmetry": "Ag", "relative_intensity": null, "raman_active": true, "kinetic_energy": "O 79%, Ti 21%"}, {"frequency_cm-1": 478, "symmetry": "Ag", "relative_intensity": null, "raman_active": true, "kinetic_energy": "O 92%"}, {"frequency_cm-1": 480, "symmetry": "Bu (⊥ b)", "relative_intensity": 8, "raman_active": false, "kinetic_energy": "O 83%, Ti 17%"}, {"frequency_cm-1": 485, "symmetry": "Bg", "relative_intensity": null, "raman_active": true, "kinetic_energy": "O 93%", "motion": "stretches Ti–O"}, {"frequency_cm-1": 490, "symmetry": "Au (∥ b)", "relative_intensity": 46, "raman_active": false, "kinetic_energy": "O 96%", "motion": "stretches Ti–O"}, {"frequency_cm-1": 503, "symmetry": "Ag", "relative_intensity": null, "raman_active": true, "kinetic_energy": "O 66%, Ti 34%", "motion": "stretches Ti–O"}, {"frequency_cm-1": 505, "symmetry": "Bg", "relative_intensity": null, "raman_active": true, "kinetic_energy": "O 93%", "motion": "stretches Ti–O"}, {"frequency_cm-1": 507, "symmetry": "Bu (⊥ b)", "relative_intensity": 59, "raman_active": false, "kinetic_energy": "O 68%, Ti 32%", "motion": "stretches Ti–O"}, {"frequency_cm-1": 528, "symmetry": "Ag", "relative_intensity": null, "raman_active": true, "kinetic_energy": "O 72%, Ti 28%"}, {"frequency_cm-1": 562, "symmetry": "Bu (⊥ b)", "relative_intensity": 100, "raman_active": false, "kinetic_energy": "O 98%", "motion": "stretches Ti–O"}, {"frequency_cm-1": 592, "symmetry": "Au (∥ b)", "relative_intensity": 25, "raman_active": false, "kinetic_energy": "O 89%", "motion": "stretches Ti–O"}, {"frequency_cm-1": 604, "symmetry": "Bg", "relative_intensity": null, "raman_active": true, "kinetic_energy": "O 93%", "motion": "stretches Ti–O"}, {"frequency_cm-1": 626, "symmetry": "Ag", "relative_intensity": null, "raman_active": true, "kinetic_energy": "O 77%, Ti 23%", "motion": "stretches Ti–O"}, {"frequency_cm-1": 675, "symmetry": "Bu (⊥ b)", "relative_intensity": 76, "raman_active": false, "kinetic_energy": "O 84%, Ti 16%", "motion": "stretches Ti–O"}, {"frequency_cm-1": 692, "symmetry": "Ag", "relative_intensity": null, "raman_active": true, "kinetic_energy": "O 83%, Ti 17%", "motion": "stretches Ti–O"}, {"frequency_cm-1": 717, "symmetry": "Bu (⊥ b)", "relative_intensity": 66, "raman_active": false, "kinetic_energy": "O 90%", "motion": "stretches Ti–O"}, {"frequency_cm-1": 776, "symmetry": "Ag", "relative_intensity": null, "raman_active": true, "kinetic_energy": "O 84%, Ti 16%", "motion": "stretches Ti–O"}, {"frequency_cm-1": 838, "symmetry": "Bu (⊥ b)", "relative_intensity": 14, "raman_active": false, "kinetic_energy": "O 83%, Ti 17%", "motion": "stretches Ti–O"}]}, "ground_state": {"method": "r²SCAN+U", "program": "dft", "energy_above_hull_meV_per_atom": 0, "magnetic_order": "antiferromagnetic"}, "notes_on_the_results": {"notes": ["The field's k-mesh was a little too coarse. So HSE06's response is corrected by half of the change that PBEsol+U shows from that mesh to a converged one, since HSE06's electronic permittivity changed by about that share in our tests. Uncorrected, the mean electronic permittivity is 6.12. In our tests HSE06's electronic permittivity was 5% below the measured one in MnO, and 7 to 25% below PBEsol+U's in four oxides.", "The second strongest line, at 241 cm⁻¹, is 93% as strong as the strongest, so a small error could make them change places.", "The Born charges, as means over directions and each element's atoms, are 3.10 for Ba, 4.67 for Ti and −2.63 for O."]}, "run_times": {"this_property": ["r²SCAN+U finite-difference Γ-point phonons with their ground state (42 atoms, 48 k-points, spin-polarised): 3.8 h on 16 vCPUs (AMD EPYC).", "r²SCAN+U single point with Berry-phase polarisation, 64 runs (42 atoms, 100 k-points, spin-polarised): 7.6 to 17 min each on 16 vCPUs (AMD EPYC), summing to 13 h.", "HSE06 single point (42 atoms, 18 k-points, spin-polarised): 22 min on 16 vCPUs (AMD EPYC).", "HSE06 DFPT permittivity and Born charges with their ground state (42 atoms, 18 k-points, spin-polarised): 2.3 h on 32 vCPUs (AMD EPYC).", "PBEsol+U single point, 3 runs (42 atoms, spin-polarised): from 20 s (18 k-points) to 54 s (80 k-points) on 16 vCPUs (AMD EPYC), summing to 94 s.", "PBEsol+U search for the lowest filling of the orbitals (42 atoms, 8 k-points, spin-polarised, light settings): 52 s on 16 vCPUs (AMD EPYC).", "PBEsol+U single point with band energies, 2 runs (42 atoms, 80 k-points, spin-polarised): 3.8 min (bands at 98 k-points) and 9.8 min (bands at 107 k-points) on 16 vCPUs (AMD EPYC).", "PBEsol+U DFPT permittivity and Born charges with their ground state (42 atoms, 18 k-points, spin-polarised): 12 min on 16 vCPUs (AMD EPYC).", "PBEsol+U DFPT permittivity and Born charges with their ground state (42 atoms, 48 k-points, 4×4×4 k-mesh for the field's response in a reduced basis, spin-polarised): 12 min on 32 vCPUs (AMD EPYC).", "Together these used 369 vCPU-hours."]}}